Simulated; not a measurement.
{"formula": "MnPd4PtAs", "space_group": "P4/mmm", "property": "Bader charges", "method": {"name": "r²SCAN, with Bader's analysis of the density", "program": "our DFT code", "known_error": "In our tests on over 100 crystals, our DFT code's and VASP's mean charges of an element differed by 0.01 e in the median, and by about 0.3 e at most, in perchlorates, where our DFT code's match a calculation with all the electrons."}, "notes": ["A Bader charge is not an oxidation state: in a salt it's usually smaller, and in an alloy it also counts how the atoms share the space.", "Our own script averages the atoms' charges, and gives any maximum of the density on a bond between two like atoms of a non-metal or metalloid to those atoms.", "Electrons between the atoms, as in an electride, count as an atom's unless the density has a maximum there.", "The values leave out spin–orbit coupling.", "The remaining notes are on the crystal's structure and ground state.", "r²SCAN can give a metal moments that are too large, or that the real one lacks, and can choose the wrong order."], "structure": {"cell": {"a": 3.953, "c": 6.989}, "sites": [["Mn", "1a", 0, 0, 0], ["Pd", "4i", 0, 0.5, 0.2824], ["Pt", "1c", 0.5, 0.5, 0], ["As", "1d", 0.5, 0.5, 0.5]], "relaxed_in": "r²SCAN", "starting_structure": "a calculated one from the Open Quantum Materials Database"}, "values": {"mean_charges_e": {"Mn": 1.04, "Pd": -0.15, "Pt": -0.64, "As": 0.2}, "mean_basin_volumes_Å3": {"Mn": 10.7, "Pd": 16.4, "Pt": 18.8, "As": 14.1}}, "ground_state": {"method": "r²SCAN", "program": "our DFT code", "energy_above_hull_meV_per_atom": 0, "magnetic_order": "ferromagnetic"}, "run_times": {"this_property": ["Our DFT code, r²SCAN single point with Bader charges (7 atoms, 800 k-points, spin-polarised): 72 s on 4 vCPUs (AMD EPYC)."]}}